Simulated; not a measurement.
{"formula": "HoAu2", "space_group": "I4/mmm", "property": "surface energy and work function", "of": {"face": "(1 0 1)", "termination": "Au, with Ho at 1.15 Å beneath it as cut"}, "method": {"name": "r²SCAN on a slab", "program": "our DFT code", "known_error": "In our r²SCAN tests, work functions were 0.2 eV too low on average and up to 0.7 (37 faces of 16 crystals), and five elements' mean surface energies within 21% of measurement; compounds' are untested."}, "notes": ["The surface stress is rough: in our test on one face of a metal, it went from 0.8 to 1.9 N/m with the mesh and the thickness.", "The slab is bare and stoichiometric. A learned potential (PET-OMat) chose its cut and starting positions, from which r²SCAN relaxed it. A reconstruction may have been missed, and no other thickness was tried.", "The values leave out spin–orbit coupling.", "The remaining notes are on the crystal's structure and ground state.", "Ho is calculated as trivalent, with its 4f electrons held in the core, so their moment and levels are left out. Its PAW file is pslibrary's, regenerated with an added f projector that was set by agreement with VASP.", "The ground state's values with spin–orbit coupling are our DFT code's without it, plus the changes that VASP finds in r²SCAN, since our DFT code can't add it with our PAW files that hold 4f electrons in the core."], "values": {"surface_energy_J_per_m2": 1.46, "work_function_eV": 4.52, "tensile_surface_stress_averaged_over_directions_N_per_m": 0.3, "outer_atoms_move_out_from_slab_middle_A": {"Au": -0.13}}, "structure": {"cell": {"a": 3.701, "c": 8.955}, "sites": [["Ho", "2a", 0, 0, 0], ["Au", "4e", 0, 0, 0.3352]], "relaxed_in": "r²SCAN", "starting_structure": "a measured one from the Crystallography Open Database", "slab": {"atoms": 15, "thickness_A": 17.1, "surface_cell": {"a": 3.7, "b": 5.19, "gamma": 110.9}}}, "ground_state": {"method": "r²SCAN", "program": "our DFT code", "energy_above_hull_meV_per_atom": 0, "magnetic_order_without_4f_moments": "none"}, "notes_on_the_results": {"notes": ["The cut breaks 22.3 Ho–Au (3.00 Å), 16.7 Au–Au (2.95 to 3.03 Å) and 5.6 Ho–Ho (3.70 Å) bonds per nm², for the two new faces together."]}, "run_times": {"this_property": ["The learned potential PET-OMat, first guess at the structure, which DFT may not use (3 atoms): 9 s on 4 vCPUs (Intel Xeon).", "The learned potential PET-OMat, screening and relaxations of candidate slabs, 3 runs (at most 112 atoms): from 15 s (1 face) to 54 s (12 faces) on 16 vCPUs (AMD EPYC), summing to 88 s.", "Our DFT code, r²SCAN relaxation in a fixed cell, 2 runs (cell with vacuum): 19 s (18 atoms, 49 k-points, 3 steps) and 23 s (15 atoms, 100 k-points, 4 steps) on 16 vCPUs (Intel Xeon).", "Our DFT code, r²SCAN relaxation in a fixed cell (9 atoms, 100 k-points, cell with vacuum, 4 steps): 20 s on 4 vCPUs (Intel Xeon).", "Our DFT code, r²SCAN single point, 2 runs (cell with vacuum): 36 s (18 atoms, 121 k-points) and 1.8 min (15 atoms, 225 k-points) on 16 vCPUs (Intel Xeon).", "Our DFT code, r²SCAN single point, 4 runs: from 16 s (3 atoms, 15×15×15 k-mesh) to 36 s (3 atoms, 4,275 k-points) on 4 vCPUs (Intel Xeon), summing to 1.7 min.", "Together these used 81 vCPU-minutes.", "These runs were for 3 cuts of its faces together."]}}